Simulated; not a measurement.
{"title": "Infrared bands before and after a step. Cl* + H* → HCl(g), at two bonded surface atoms (Ge–Cl and Ge–H) on otherwise H-covered Si(110)", "sort": "recombinative desorption", "process": "epitaxy on Si from the vapour, or its doping, pretreatment or contamination", "equation": "Cl* + H* → HCl(g)", "surface": "H-covered Si(110): unreconstructed. Each dangling bond bears H, except at the reacting site. The site is two bonded surface atoms (Ge and Ge), of which the first bears Cl and the second H. In the equation, * marks a group on the surface.", "series": [{"series": "recombinative desorption, as the reaction changes (crystal: Si; face: (110); cover of the other sites: H; site: two bonded surface atoms; site's atoms: Ge and Ge)", "what_changes": "the reaction", "here": "Cl* + H* → HCl(g), at two bonded surface atoms (Ge–Cl and Ge–H)"}, {"series": "recombinative desorption, as the site's atoms change (reaction: Cl* + H* → HCl(g); crystal: Si; face: (110); cover of the other sites: H; site: two bonded surface atoms)", "what_changes": "the site's atoms", "here": "at two bonded surface atoms (Ge–Cl and Ge–H)"}, {"series": "recombinative desorption, as the face changes (reaction: Cl* + H* → HCl(g); crystal: Si; cover of the other sites: H; site's atoms: Ge and Ge)", "what_changes": "the face", "here": "(110), at two bonded surface atoms (Ge–Cl and Ge–H)"}, {"series": "recombinative desorption, as the site changes (reaction: Cl* + H* → HCl(g); crystal: Si; face: (110); cover of the other sites: H; site's atoms: Ge and Ge)", "what_changes": "the site", "here": "at two bonded surface atoms (Ge–Cl and Ge–H)"}], "method": {"structures": "The slab has 5 atomic layers, and was built at the bulk's r²SCAN+rVV10 lattice constants. Its lowest layer is held, as is the underside's ending of H. The top's reconstruction and cover were chosen, and weren't tested against others. A learned potential (or in a few steps a rule) proposed the step's product, and r²SCAN+rVV10 in our DFT code relaxed it and the surface before the step. Lower forms may exist. The periodic cell is 11.53 by 10.87 Å at 90°, with about 10 Å of vacuum along z. For this record each method relaxed all but the 24 held atoms again, in that same cell, by our quasi-Newton optimiser on VASP's forces, to 0.015 eV/Å unless a doubt says otherwise.", "dft": "Plane-wave PAW DFT in VASP 6.6.1, with a cutoff of 520 eV, a 2×2 mesh of k-points shifted from Γ by 0.5 and 0.5 of a step, Gaussian smearing of 0.02 eV, a dipole correction, and no spin unless a note says so. A value is r²SCAN+rVV10's unless it names another method.", "vibrations": "Each method's force constants are from central differences of its forces, at ±0.03 Å, or ±0.015 Å for an H on C, N, O, F or another H. Only the atoms whose positions are listed move: the added and the reacting groups, some other groups whose bond to H the step stretches, shortens or turns, and some of the atoms that hold them. The others are held in place, and atoms that a translation of the slab relates share their constants.", "bands": "A band gathers nearby modes with one assignment, and gives their summed intensity and their mean wavenumber, weighted by the intensities of r²SCAN+rVV10's modes. Another method's modes, and those with every moving H replaced by D, are matched by overlap, and left out where that is poor. Modes under 300 cm⁻¹ aren't given, nor the slab's own, nor most that are dark because like groups move out of phase. A band's coupling is the kinetic energy that the held neighbours would have as free masses, as a share of its own. It's stated from 4%, where the band is less sure, and the band is left out from 8%, or from 30% for a ligand's own motion. Some that are given still lie among the slab's own phonons, and would mix with them.", "assignments": "Our code makes the assignments, by each bond's share of the potential energy and the bends' kinetic energies. Shares are rough for bends, and for bonds in a ring or a bridge, so a name with a share under half is unsure too. “On” lists a group's bonded neighbours, and a dash says nothing of a bond's order. A force constant is the Cartesian one between the bond's two atoms, along the bond, and not a valence one.", "intensities": "An intensity is the usual double-harmonic one, per mole of cells, for only the named directions of the field. The normal one is from the slope of the whole cell's dipole, so it includes the slab's screening, and is that for a field in the vacuum. That slope is found from the forces in fields of ±0.1 V/Å. The in-plane one sums both directions, from PBEsol's Born charges by perturbation theory, with no dipole correction. These are rough on so few k-points, and what their sum misses zero by is taken off the slab's own heavy atoms. ", "anharmonicity": "“With anharmonicity” is an estimate for stretches of H, which takes each bond as a Morse oscillator whose exponent is from DFT's forces at ±0.06 Å, with one exponent for all of a carbon's H. It's rough for hydrogen-bonded groups."}, "known_errors": ["Against 31 measured bands of groups on semiconductors, r²SCAN+rVV10's wavenumbers (with anharmonicity for stretches of H, and otherwise harmonic) are a median 0.6% off, or 12 cm⁻¹, with 12 too high. 30 are within 6%, and the worst is 7% off. Of 23 differences of 20 cm⁻¹ or more between like bands, 23 have the right sign, and their median error is 30%. That passed our marks, which were a median of 2.5%, nine in ten within 6%, four signs in five, and differences to 50%.", "Intensities weren't checked on surfaces. In 21 measured bands of 8 small gases, r²SCAN+rVV10's are a median 18% off, and lie between 0.7 and 1.6 times the measured ones, which are themselves unsure by 10 to 20%.", "The former's intensities of over 10 km/mol changed by a median of under 1% (at most 87%).", "The former's intensities of over 10 km/mol changed by a median 3% (at most 25%).", "Wavenumbers are unscaled, and are for this one structure at rest, with its periodic images moving in phase. Overtones, Fermi resonances, line widths, temperature, other conformers and sites, and coupling to groups that are held are all left out."], "before_the_step": {"moving_atoms": "Ge₂Si₃H₄Cl", "modes_given": "12 of 30", "bands": [{"assignment": "Si–H stretch of SiH on three Si", "at": "Si8 Si9", "modes": 2, "harmonic_per_cm": {"r²SCAN+rVV10": 2182, "rev-vdW-DF2": 2107, "PBEsol": 2109}, "with_anharmonicity_per_cm": 2103, "harmonic_with_D_per_cm": 1569, "bond_Å": {"r²SCAN+rVV10": 1.489, "rev-vdW-DF2": 1.502, "PBEsol": 1.505}, "force_constant_eV_per_Å2": 16.3}, {"assignment": "Si–H stretch of SiH on Ge and two Si", "at": "Si4", "modes": 1, "harmonic_per_cm": {"r²SCAN+rVV10": 2161, "rev-vdW-DF2": 2085, "PBEsol": 2098}, "with_anharmonicity_per_cm": 2083, "harmonic_with_D_per_cm": 1555, "bond_Å": {"r²SCAN+rVV10": 1.492, "rev-vdW-DF2": 1.505, "PBEsol": 1.506}, "force_constant_eV_per_Å2": 16.1}, {"assignment": "Ge–H stretch of GeH on Ge and two Si", "at": "Ge2", "modes": 1, "harmonic_per_cm": {"r²SCAN+rVV10": 2077, "rev-vdW-DF2": 1988, "PBEsol": 2016}, "with_anharmonicity_per_cm": 1996, "harmonic_with_D_per_cm": 1478, "normal_intensity_km_per_mol": {"r²SCAN+rVV10": 12, "rev-vdW-DF2": 11, "PBEsol": 9.4}, "in_plane_intensity_km_per_mol": {"PBEsol": 130}, "bond_Å": {"r²SCAN+rVV10": 1.538, "rev-vdW-DF2": 1.552, "PBEsol": 1.546}, "force_constant_eV_per_Å2": 15.1}, {"assignment": "bend of SiH on Ge and two Si", "at": "Si4", "modes": 2, "harmonic_per_cm": {"r²SCAN+rVV10": 625, "rev-vdW-DF2": 601, "PBEsol": 587}, "range_per_cm": [623, 631], "harmonic_with_D_per_cm": 472, "normal_intensity_km_per_mol": {"r²SCAN+rVV10": 1.7, "rev-vdW-DF2": 1.7, "PBEsol": 1.2}}, {"assignment": "bend of SiH on three Si", "at": "Si8 Si9", "modes": 4, "harmonic_per_cm": {"r²SCAN+rVV10": 623, "rev-vdW-DF2": 601, "PBEsol": 585}, "range_per_cm": [611, 639], "harmonic_with_D_per_cm": 465, "normal_intensity_km_per_mol": {"r²SCAN+rVV10": 1.7, "rev-vdW-DF2": 1.8, "PBEsol": 1.5}}, {"assignment": "bend of GeH on Ge and two Si", "at": "Ge2", "modes": 2, "harmonic_per_cm": {"r²SCAN+rVV10": 575, "rev-vdW-DF2": 549, "PBEsol": 542}, "range_per_cm": [564, 586], "harmonic_with_D_per_cm": 412, "normal_intensity_km_per_mol": {"r²SCAN+rVV10": 1.2, "rev-vdW-DF2": 1.1, "PBEsol": 0.8}}], "strongest_left_out_for_their_coupling": ["Ge–Cl stretch of Cl on Ge"], "agreement": "rev-vdW-DF2's wavenumbers lie a mean 3.9% below r²SCAN+rVV10's, and it agrees on the order of 5 of 5 pairs of bands 20 to 200 cm⁻¹ apart. PBEsol's wavenumbers lie a mean 4.5% below r²SCAN+rVV10's, and it agrees on the order of 5 of 5 pairs of bands 20 to 200 cm⁻¹ apart.", "positions_Å": "Ge2 3.77 1.31 13.66; Si4 1.88 2.74 13.64; Ge5 5.79 2.64 13.59; Si8 3.83 6.82 13.64; Si9 7.70 6.82 13.63; H75 1.88 3.60 14.86; H78 3.79 5.96 14.85; H79 7.76 5.97 14.85; H83 3.80 0.42 14.91; Cl84 5.81 3.84 15.44"}, "after_the_step": {"moving_atoms": "Si₃H₃", "modes_given": "9 of 18", "bands": [{"assignment": "Si–H stretch of SiH on three Si", "at": "Si8 Si9", "modes": 2, "harmonic_per_cm": {"r²SCAN+rVV10": 2141, "rev-vdW-DF2": 2064, "PBEsol": 2078}, "with_anharmonicity_per_cm": 2061, "harmonic_with_D_per_cm": 1540, "bond_Å": {"r²SCAN+rVV10": 1.496, "rev-vdW-DF2": 1.509, "PBEsol": 1.51}, "force_constant_eV_per_Å2": 15.7}, {"assignment": "Si–H stretch of SiH on Ge and two Si", "at": "Si4", "modes": 1, "harmonic_per_cm": {"r²SCAN+rVV10": 2129, "rev-vdW-DF2": 2048, "PBEsol": 2061}, "with_anharmonicity_per_cm": 2048, "harmonic_with_D_per_cm": 1531, "bond_Å": {"r²SCAN+rVV10": 1.497, "rev-vdW-DF2": 1.511, "PBEsol": 1.513}, "force_constant_eV_per_Å2": 15.6}, {"assignment": "bend of SiH on three Si", "at": "Si8 Si9", "modes": 4, "harmonic_per_cm": {"r²SCAN+rVV10": 626, "rev-vdW-DF2": 603, "PBEsol": 590}, "range_per_cm": [618, 635], "harmonic_with_D_per_cm": 468, "normal_intensity_km_per_mol": {"r²SCAN+rVV10": 1.8, "rev-vdW-DF2": 1.6, "PBEsol": 1.5}}, {"assignment": "bend of SiH on Ge and two Si", "at": "Si4", "modes": 2, "harmonic_per_cm": {"r²SCAN+rVV10": 614, "rev-vdW-DF2": 590, "PBEsol": 578}, "range_per_cm": [609, 642], "harmonic_with_D_per_cm": 454, "normal_intensity_km_per_mol": {"r²SCAN+rVV10": 1.8, "rev-vdW-DF2": 2.0, "PBEsol": 1.1}}], "agreement": "rev-vdW-DF2's wavenumbers lie a mean 3.7% below r²SCAN+rVV10's. PBEsol's wavenumbers lie a mean 4.4% below r²SCAN+rVV10's.", "positions_Å": "Si4 1.92 2.67 13.63; Si8 3.84 6.80 13.62; Si9 7.69 6.80 13.62; H75 1.83 3.59 14.81; H78 3.85 5.91 14.82; H79 7.68 5.91 14.82"}, "difference_spectrum": {"about": "r²SCAN+rVV10's harmonic spectrum of the moving groups alone, after the step less before, for a field along the normal, with Gaussian lines 20 cm⁻¹ wide at half height. These are its largest peaks above 950 cm⁻¹ that come from the bands given, each as the km/mol of one line of the same height. A band that only shifts makes a loss beside a gain, though one of the two can be too low or too weak to be listed. Gases aren't included. Nor are any groups that were held, whose intensities can change by as much or more, as an adsorbate screens or turns them.", "peaks": [{"per_cm": 2181, "mostly": "Si–H stretch of SiH on three Si"}, {"per_cm": 2140, "mostly": "Si–H stretch of SiH on three Si"}, {"per_cm": 2077, "mostly": "Ge–H stretch of GeH on Ge and two Si"}], "held_groups": "By PBEsol's forces in fields of ±0.1 V/Å, and with each bond as a local mode, the held bonds' stretches' summed normal intensity goes from 43 to 48 km/mol for 7 Si–H."}, "run_times": ["r²SCAN+rVV10 relaxation in VASP, after a rough warm-up in PBEsol, 2 runs (82 to 84 atoms): 559 to 776 s each on 32 vCPUs (AMD EPYC, Intel Xeon).", "r²SCAN+rVV10 force constants and dipole derivatives by finite differences in VASP, after a rough warm-up in PBEsol, 5 runs (82 to 84 atoms): 2,151 to 4,239 s each on 32 vCPUs (AMD EPYC, Intel Xeon).", "r²SCAN+rVV10 forces in two fields along the normal in VASP, after a rough warm-up in PBEsol, 2 runs (82 to 84 atoms): 462 to 595 s each on 32 vCPUs (AMD EPYC, Intel Xeon).", "rev-vdW-DF2 relaxation in VASP, after a rough warm-up in PBEsol, 2 runs (82 to 84 atoms): 658 to 810 s each on 16 vCPUs (AMD EPYC, Intel Xeon).", "rev-vdW-DF2 force constants and dipole derivatives by finite differences in VASP, after a rough warm-up in PBEsol, 3 runs (82 to 84 atoms): 3,414 to 7,708 s each on 16 vCPUs (AMD EPYC, Intel Xeon).", "rev-vdW-DF2 forces in two fields along the normal in VASP, after a rough warm-up in PBEsol, 2 runs (82 to 84 atoms): 491 to 529 s each on 16 vCPUs (AMD EPYC).", "PBEsol relaxation in VASP, after a rough warm-up in PBEsol, 2 runs (82 to 84 atoms): 357 to 452 s each on 16 vCPUs (AMD EPYC, Intel Xeon).", "PBEsol force constants and dipole derivatives by finite differences in VASP, after a rough warm-up in PBEsol, 3 runs (82 to 84 atoms): 2,157 to 4,537 s each on 16 vCPUs (AMD EPYC, Intel Xeon).", "PBEsol Born charges by perturbation theory in VASP, after a rough warm-up in PBEsol, 2 runs (82 to 84 atoms): 1,435 to 1,851 s each on 16 vCPUs (AMD EPYC).", "PBEsol forces in two fields along the normal in VASP, after a rough warm-up in PBEsol, 2 runs (82 to 84 atoms): 286 to 333 s each on 16 vCPUs (AMD EPYC)."]}